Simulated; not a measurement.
{"subject": "A step of wet etching: the Si–N bond of Si(NH₂)₃–NH₂, attacked in water by two HF, with 3 further water molecules", "context": "The cluster is a free molecule that stands for one site of silicon nitride, with no lattice to hold it. The etchant is met in concentrated HF. Clusters and etchants are crossed systematically, so this needn't be a workable etch, and one step's rate isn't a film's etch rate.", "cluster_smiles": "N[Si:1](N)(N)[NH2:2]", "etchant_smiles": "[FH:3].F", "numbered_atoms": "1 is the centre, 2 leaves it, and 3 or an atom like it attacks. Protons on N, O, S and halogens are free to move, so the names are of the starting forms.", "total_charge": 0, "method": {"search": "A learned potential (OrbMol-v2), with a correction for the solvent that we fitted to DFT, searched at random for the complexes, intermediates and saddles, with protons passing directly or by way of the other molecules. It kept only paths on which the named etchant breaks the named bond, though a water may bind the centre too, and which leave the cluster's other bonds whole. So an attack by another of the molecules, on another bond or on a capping group may be faster. Most of that search ran on a quicker network that we taught to copy the potential, which then refined the lowest. All structures are closed shells, so no path by way of radicals, or of the solid's own electrons and holes, was searched.", "structures_and_vibrations": "B3LYP-D4 in PySCF, in a C-PCM continuum of water with SMD's radii (but at least 2 Å for metals), then converged the lowest candidates, followed each saddle downhill to both its ends by relaxations in short steps, and gave the vibrations, by differences of its forces. Its basis is def2-SVP on H to F, and def2-TZVP on heavier atoms without the main groups' f functions, with diffuse functions on N, chalcogens and halogens. Every structure, vibration and energy here is from DFT or beyond. ", "energies": "Final energies are single points by PySCF, in the def2-TZVPD basis with density fitting, in SMD's continuum of water at 25 °C, with SMD18's radii for Br and I and at least 2 Å for each metal. Elements past Kr have def2's scalar-relativistic core potentials, and there is no other relativity, no spin–orbit coupling and no counterpoise correction. The second continuum is C-PCM, with 1.2 times the van der Waals radii (1.32 Å for H, and at least 2.4 Å for metals) and no surface tensions. The values in a vacuum are on the same structures. There most ions with two or more negative charges don't bind their last electrons, which only the basis holds in. CCSD(T) is a composite estimate of its basis limit in a vacuum, with ωB97M-V's solvation energy added: Hartree–Fock in quadruple zeta, MP2's correlation extrapolated from triple and quadruple zeta (both by PySCF), and Psi4's DLPNO-CCSD(T) less its local MP2 in triple zeta, with its normal cut-offs, but for a tight one on pairs and looser ones on triples. The bases are jun-cc-pV(n+d)Z for H, B to F and Al to Cl, cc-pwCVnZ for the d block, and aug-cc-pwCVnZ less its highest diffuse shell for the heavier p block, with core potentials from Cu on. The d block's outer cores and the heavier p block's d shells are correlated, and other cores are frozen. On 14 small reactions of ours, the local approximation was 0.014 eV (0.6% of their mean size) from canonical CCSD(T) on average, and at most 0.04 eV (3%), and bound every complex a little too weakly.", "charges_and_bond_orders": "Charges, Wiberg's bond orders (both in intrinsic atomic orbitals) and frontier levels are ωB97M-V's in SMD. Atoms are numbered by their lines in that point's own structure, and angles are in degrees.", "free_energies": "A free energy adds to each method's energy the zero-point and thermal terms of a rigid rotor and harmonic oscillator, with Grimme's free-rotor entropy for soft modes, at 1 mol/L. Each state is the lowest arrangement that was found for it, with no symmetry number or entropy of conformers, so values are for one bond. Changes of conformer and of hydrogen bonds, the moves of protons away from an intermediate's centre or within the reactants' and products' complexes, and a metal's uptake of water are all taken to be fast.", "barriers_and_rates": "The barrier is the largest rise in free energy along the path, from the separate reactants, their complex, or any intermediate that is reached before that rise's top. B3LYP-D4, with estimated thermal terms, judges which minima off the path are so reached. But where such a minimum seemed deep enough to raise the barrier, and its way in lay within about 30 kJ/mol of that top, ωB97M-V at 25 °C settles it for all methods. Every method's barrier is along the path that is lowest by ωB97M-V, which needn't be its own lowest. Rates are Eyring's, with no tunnelling or recrossing. The continuum is that of pure water at 25 °C at every temperature, which is a rough stand-in for a hot or concentrated bath, and its own entropy is counted in the energy. Bringing molecules together costs a gas's entropy here, so a barrier from the separate reactants probably grows too fast with temperature, by roughly 15 kJ/mol in 100 K, and these rates give no reliable activation energy."}, "known_errors": "These calculations missed their check against measurements, in every method. On 31 measured rates of molecules in water, ωB97M-V's barriers are 13 kJ/mol (17%) off on average, which is over a hundredfold in rate. It orders 49 of 53 clearly different pairs of molecules' rates rightly, but its differences are about as far off as the measured ones are large. Against 19 etch rates of Si, Ge and their compounds, each taken as one site's barrier, it's 27 kJ/mol (30%) off, and orders only 16 of 21 clear pairs rightly, so it doesn't predict selectivities. Its 22 activation energies are 30 kJ/mol (51%) too low on average. No molecule tested an oxidation, fluoride's attack on Si, or any bond of Si or Ge but Si–O, and nothing tested HfO₂, ZrO₂, a low-k film or any III–V compound but AlN. For Si–N bonds, ωB97M-V's barriers are 38 kJ/mol (40%) too low on average against six etch rates of silicon nitride, and they wrongly make it faster than silica in dilute HF. In our own tests, three new searches in place of the one, with an earlier and less thorough way of following them up, moved 102 barriers by 4 kJ/mol (6%) on average, 13 of them by over 10, and by at most 26. Converging and vibrating the structures again in a triple-zeta basis on every atom moved 21 smaller cases' barriers by 1.2 kJ/mol (1.4%) on average, and by at most 4. The forces leave out the grid's response. Adding it, on a finer grid, moved 34 structures' free energies by 0.3 kJ/mol on average (0.4% of a typical barrier), and by at most 3.", "separate_reactants": {"about": "The zero of every level is the cluster alone at 1 mol/L, and the etchant together with its waters at 1 mol/L, each in the continuum. That leaves out the coming together of HF and HF from a dilute bath, whose free energy is +4 kJ/mol by ωB97M-V at 1 mol/L, from three waters round each.", "cluster": {"centre": "Si2", "centre's_charge": 1.73, "centre's_neighbours": [{"atoms": "Si2–N5", "group": "NH₂, which leaves", "length_ang": 1.724, "bond_order": 0.8, "charge": -1.06, "hydrogen_bonds_accepted": 0}, {"atoms": "Si2–N1", "group": "NH₂", "length_ang": 1.724, "bond_order": 0.8, "charge": -1.06, "hydrogen_bonds_accepted": 0, "angle_from_the_leaving_atom": 103}, {"atoms": "Si2–N3", "group": "NH₂", "length_ang": 1.724, "bond_order": 0.8, "charge": -1.06, "hydrogen_bonds_accepted": 0, "angle_from_the_leaving_atom": 103}, {"atoms": "Si2–N4", "group": "NH₂", "length_ang": 1.724, "bond_order": 0.8, "charge": -1.06, "hydrogen_bonds_accepted": 0, "angle_from_the_leaving_atom": 123}], "highest_filled_eV": -9.204, "lowest_empty_eV": 0.841}, "etchant_with_its_waters": {"molecules": "2 HF + 3 H₂O", "highest_filled_eV": -11.835}}, "mechanism": "associative: the centre takes a new group, and the bond breaks afterwards", "lowest_path_found": [{"point": "the reactants' complex", "molecules": "SiH₉N₄⁺ + HF₂⁻ + 3 H₂O", "free_energy_at_25_C_kJ_per_mol": {"ωB97M-V": -16.8, "PBE0-D3(BJ)": -21.9, "r²SCAN-D4": -21.7, "LC-ωPBE-D3(BJ)": -21.1, "CCSD(T)": -12.2, "ωB97M-V in C-PCM": -4.5}, "energy_without_thermal_terms_by_ωB97M-V_kJ_per_mol": -81.4, "centre": "Si2", "centre's_charge": 1.78, "centre's_neighbours": [{"atoms": "Si2–N5", "group": "NH₃, which leaves", "length_ang": 1.838, "bond_order": 0.56, "charge": -0.8, "hydrogen_bonds_accepted": 0}, {"atoms": "Si2–N1", "group": "NH₂", "length_ang": 1.712, "bond_order": 0.82, "charge": -1.02, "hydrogen_bonds_accepted": 1, "angle_from_the_leaving_atom": 101}, {"atoms": "Si2–N3", "group": "NH₂", "length_ang": 1.681, "bond_order": 0.9, "charge": -1.04, "hydrogen_bonds_accepted": 0, "angle_from_the_leaving_atom": 113}, {"atoms": "Si2–N4", "group": "NH₂", "length_ang": 1.712, "bond_order": 0.82, "charge": -1.02, "hydrogen_bonds_accepted": 1, "angle_from_the_leaving_atom": 101}]}, {"point": "saddle 1", "what": "Between the two ends of its descents, Si2–F6 forms.", "unstable_mode_per_cm": "151i", "that_mode_mostly_changes": ["Si2–F6"], "free_energy_at_25_C_kJ_per_mol": {"ωB97M-V": -2.4, "PBE0-D3(BJ)": -0.2, "r²SCAN-D4": -5.7, "LC-ωPBE-D3(BJ)": -1.8, "CCSD(T)": 3.2, "ωB97M-V in C-PCM": 3.1}, "energy_without_thermal_terms_by_ωB97M-V_kJ_per_mol": -68.3, "centre": "Si2", "centre's_charge": 1.75, "centre's_neighbours": [{"atoms": "Si2–N5", "group": "NH₃, which leaves", "length_ang": 1.859, "bond_order": 0.52, "charge": -0.79, "hydrogen_bonds_accepted": 0}, {"atoms": "Si2–N1", "group": "NH₂", "length_ang": 1.766, "bond_order": 0.72, "charge": -1.01, "hydrogen_bonds_accepted": 1, "angle_from_the_leaving_atom": 95}, {"atoms": "Si2–N3", "group": "NH₂", "length_ang": 1.698, "bond_order": 0.86, "charge": -1.03, "hydrogen_bonds_accepted": 0, "angle_from_the_leaving_atom": 115}, {"atoms": "Si2–N4", "group": "NH₂", "length_ang": 1.703, "bond_order": 0.85, "charge": -1.04, "hydrogen_bonds_accepted": 0, "angle_from_the_leaving_atom": 109}, {"atoms": "Si2–F6", "group": "F", "length_ang": 2.219, "bond_order": 0.19, "charge": -0.63, "hydrogen_bonds_accepted": 1, "angle_from_the_leaving_atom": 78}]}, {"point": "intermediate 1", "what": "an adduct", "molecules": "SiH₉N₄F + HF + 3 H₂O", "free_energy_at_25_C_kJ_per_mol": {"ωB97M-V": -51.7, "PBE0-D3(BJ)": -51.1, "r²SCAN-D4": -58.7, "LC-ωPBE-D3(BJ)": -52.4, "CCSD(T)": -50.1, "ωB97M-V in C-PCM": -47.2}, "energy_without_thermal_terms_by_ωB97M-V_kJ_per_mol": -123.3, "centre": "Si2", "centre's_charge": 1.76, "centre's_neighbours": [{"atoms": "Si2–N5", "group": "NH₃, which leaves", "length_ang": 2.009, "bond_order": 0.41, "charge": -0.77, "hydrogen_bonds_accepted": 0}, {"atoms": "Si2–N1", "group": "NH₂", "length_ang": 1.731, "bond_order": 0.79, "charge": -1.05, "hydrogen_bonds_accepted": 0, "angle_from_the_leaving_atom": 88}, {"atoms": "Si2–N3", "group": "NH₂", "length_ang": 1.774, "bond_order": 0.68, "charge": -1.0, "hydrogen_bonds_accepted": 1, "angle_from_the_leaving_atom": 88}, {"atoms": "Si2–N4", "group": "NH₂", "length_ang": 1.728, "bond_order": 0.8, "charge": -1.05, "hydrogen_bonds_accepted": 0, "angle_from_the_leaving_atom": 89}, {"atoms": "Si2–F6", "group": "F", "length_ang": 1.746, "bond_order": 0.45, "charge": -0.63, "hydrogen_bonds_accepted": 1, "angle_from_the_leaving_atom": 179}]}, {"point": "saddle 2", "what": "Between the two ends of its descents, H14 moves from O9 to N3 and H23 moves from F7 to O9.", "unstable_mode_per_cm": "366i", "that_mode_mostly_changes": ["N3–H14", "O9–H14", "F7–H23"], "free_energy_at_25_C_kJ_per_mol": {"ωB97M-V": -46.8, "PBE0-D3(BJ)": -50.7, "r²SCAN-D4": -60.4, "LC-ωPBE-D3(BJ)": -51.7, "CCSD(T)": -42.3, "ωB97M-V in C-PCM": -41.0}, "energy_without_thermal_terms_by_ωB97M-V_kJ_per_mol": -114.6, "centre": "Si2", "centre's_charge": 1.76, "centre's_neighbours": [{"atoms": "Si2–N5", "group": "NH₃, which leaves", "length_ang": 1.99, "bond_order": 0.43, "charge": -0.78, "hydrogen_bonds_accepted": 0}, {"atoms": "Si2–N1", "group": "NH₂", "length_ang": 1.724, "bond_order": 0.8, "charge": -1.05, "hydrogen_bonds_accepted": 0, "angle_from_the_leaving_atom": 89}, {"atoms": "Si2–N3", "group": "NH₂", "length_ang": 1.798, "bond_order": 0.63, "charge": -0.95, "hydrogen_bonds_accepted": 1, "angle_from_the_leaving_atom": 88}, {"atoms": "Si2–N4", "group": "NH₂", "length_ang": 1.722, "bond_order": 0.82, "charge": -1.05, "hydrogen_bonds_accepted": 0, "angle_from_the_leaving_atom": 90}, {"atoms": "Si2–F6", "group": "F", "length_ang": 1.745, "bond_order": 0.45, "charge": -0.63, "hydrogen_bonds_accepted": 1, "angle_from_the_leaving_atom": 178}], "other_changing_bonds": [{"atoms": "N3–H14", "length_ang": 1.442, "bond_order": 0.31}, {"atoms": "F7–H23", "length_ang": 1.278, "bond_order": 0.3}, {"atoms": "O9–H14", "length_ang": 1.112, "bond_order": 0.54}, {"atoms": "O9–H23", "length_ang": 1.102, "bond_order": 0.54}]}, {"point": "intermediate 2", "what": "an adduct", "molecules": "SiH₁₀N₄F⁺ + F⁻ + 3 H₂O", "free_energy_at_25_C_kJ_per_mol": {"ωB97M-V": -88.9, "PBE0-D3(BJ)": -87.9, "r²SCAN-D4": -94.9, "LC-ωPBE-D3(BJ)": -92.8, "CCSD(T)": -89.8, "ωB97M-V in C-PCM": -73.1}, "energy_without_thermal_terms_by_ωB97M-V_kJ_per_mol": -167.2, "centre": "Si2", "centre's_charge": 1.79, "centre's_neighbours": [{"atoms": "Si2–N5", "group": "NH₃, which leaves", "length_ang": 1.976, "bond_order": 0.44, "charge": -0.79, "hydrogen_bonds_accepted": 0}, {"atoms": "Si2–N1", "group": "NH₂", "length_ang": 1.706, "bond_order": 0.86, "charge": -1.04, "hydrogen_bonds_accepted": 0, "angle_from_the_leaving_atom": 90}, {"atoms": "Si2–N3", "group": "NH₃", "length_ang": 1.876, "bond_order": 0.52, "charge": -0.8, "hydrogen_bonds_accepted": 0, "angle_from_the_leaving_atom": 86}, {"atoms": "Si2–N4", "group": "NH₂", "length_ang": 1.729, "bond_order": 0.79, "charge": -1.01, "hydrogen_bonds_accepted": 1, "angle_from_the_leaving_atom": 89}, {"atoms": "Si2–F7", "group": "F", "length_ang": 1.701, "bond_order": 0.5, "charge": -0.65, "hydrogen_bonds_accepted": 0, "angle_from_the_leaving_atom": 175}]}, {"point": "saddle 3", "what": "Between the two ends of its descents, Si2–N5 breaks.", "unstable_mode_per_cm": "97i", "that_mode_mostly_changes": ["Si2–N5"], "free_energy_at_25_C_kJ_per_mol": {"ωB97M-V": -48.5, "PBE0-D3(BJ)": -45.7, "r²SCAN-D4": -52.1, "LC-ωPBE-D3(BJ)": -46.2, "CCSD(T)": -45.7, "ωB97M-V in C-PCM": -40.9}, "energy_without_thermal_terms_by_ωB97M-V_kJ_per_mol": -109.4, "centre": "Si2", "centre's_charge": 1.89, "centre's_neighbours": [{"atoms": "Si2–N5", "group": "NH₃, which leaves", "length_ang": 3.053, "bond_order": 0.06, "charge": -0.87, "hydrogen_bonds_accepted": 0}, {"atoms": "Si2–N1", "group": "NH₂", "length_ang": 1.681, "bond_order": 0.88, "charge": -1.05, "hydrogen_bonds_accepted": 0, "angle_from_the_leaving_atom": 79}, {"atoms": "Si2–N3", "group": "NH₃", "length_ang": 1.802, "bond_order": 0.58, "charge": -0.83, "hydrogen_bonds_accepted": 0, "angle_from_the_leaving_atom": 73}, {"atoms": "Si2–N4", "group": "NH₂", "length_ang": 1.699, "bond_order": 0.84, "charge": -1.03, "hydrogen_bonds_accepted": 1, "angle_from_the_leaving_atom": 77}, {"atoms": "Si2–F7", "group": "F", "length_ang": 1.619, "bond_order": 0.62, "charge": -0.59, "hydrogen_bonds_accepted": 0, "angle_from_the_leaving_atom": 173}]}, {"point": "the products' complex", "molecules": "SiH₈N₃OF + NH₄⁺ + F⁻ + 2 H₂O", "free_energy_at_25_C_kJ_per_mol": {"ωB97M-V": -119.2, "PBE0-D3(BJ)": -117.7, "r²SCAN-D4": -128.1, "LC-ωPBE-D3(BJ)": -119.7, "CCSD(T)": -117.9, "ωB97M-V in C-PCM": -114.3}, "energy_without_thermal_terms_by_ωB97M-V_kJ_per_mol": -205.9, "centre": "Si2", "centre's_charge": 1.81, "centre's_neighbours": [{"atoms": "Si2–N5", "group": "NH₄, which leaves", "length_ang": 3.878, "bond_order": 0, "charge": -0.63, "hydrogen_bonds_accepted": 0}, {"atoms": "Si2–N1", "group": "NH₂", "length_ang": 1.721, "bond_order": 0.81, "charge": -1.05, "hydrogen_bonds_accepted": 0}, {"atoms": "Si2–N3", "group": "NH₃", "length_ang": 1.982, "bond_order": 0.42, "charge": -0.79, "hydrogen_bonds_accepted": 0}, {"atoms": "Si2–N4", "group": "NH₂", "length_ang": 1.752, "bond_order": 0.73, "charge": -1.02, "hydrogen_bonds_accepted": 1}, {"atoms": "Si2–F7", "group": "F", "length_ang": 1.722, "bond_order": 0.48, "charge": -0.66, "hydrogen_bonds_accepted": 0}, {"atoms": "Si2–O8", "group": "OH", "length_ang": 1.7, "bond_order": 0.65, "charge": -0.9, "hydrogen_bonds_accepted": 1}]}], "barrier": {"at_25_C_kJ_per_mol": {"ωB97M-V": 40.4, "PBE0-D3(BJ)": 42.2, "r²SCAN-D4": 42.8, "LC-ωPBE-D3(BJ)": 46.6, "CCSD(T)": 44.1, "ωB97M-V in C-PCM": 32.2}, "range_over_the_methods_kJ_per_mol": 14.4, "that_range_as_percent_of_ωB97M-V's_barrier": 36, "by_ωB97M-V_it_runs": "from intermediate 2 to saddle 3", "its_parts_by_ωB97M-V_kJ_per_mol": {"energy_in_a_vacuum": 36.9, "the_continuum": 20.9, "zero_point_energy": -14.5, "thermal_enthalpy": 2.7, "minus_T_times_entropy": -5.7}, "the_same_rise_by_the_structures'_B3LYP-D4_kJ_per_mol": 32.8}, "rates": [{"celsius": 25, "barrier_by_ωB97M-V_kJ_per_mol": 40.4, "log10_of_the_rate_per_second_with_1_mol_per_L_of_etchant_with_its_parts_together": {"ωB97M-V": 5.7, "PBE0-D3(BJ)": 5.4, "r²SCAN-D4": 5.3, "LC-ωPBE-D3(BJ)": 4.6, "CCSD(T)": 5.1, "ωB97M-V in C-PCM": 7.2}}, {"celsius": 80, "barrier_by_ωB97M-V_kJ_per_mol": 39.3, "log10_of_the_rate_per_second_with_1_mol_per_L_of_etchant_with_its_parts_together": {"ωB97M-V": 7.1, "PBE0-D3(BJ)": 6.8, "r²SCAN-D4": 6.7, "LC-ωPBE-D3(BJ)": 6.1, "CCSD(T)": 6.5, "ωB97M-V in C-PCM": 8.3}}], "another_path": {"mechanism": "associative: the centre takes a new group, and the bond breaks afterwards", "points": ["the reactants' complex", {"point": "saddle 4", "what": "Between the two ends of its descents, Si2–F6 forms.", "unstable_mode_per_cm": "159i", "that_mode_mostly_changes": ["Si2–F6"], "free_energy_at_25_C_kJ_per_mol": {"ωB97M-V": 3.9, "PBE0-D3(BJ)": 4.3, "r²SCAN-D4": -3.3, "LC-ωPBE-D3(BJ)": -1.0, "CCSD(T)": 12.4, "ωB97M-V in C-PCM": 24.5}, "energy_without_thermal_terms_by_ωB97M-V_kJ_per_mol": -67.9, "centre": "Si2", "centre's_charge": 1.79, "centre's_neighbours": [{"atoms": "Si2–N5", "group": "NH₃, which leaves", "length_ang": 1.815, "bond_order": 0.6, "charge": -0.81, "hydrogen_bonds_accepted": 0}, {"atoms": "Si2–N1", "group": "NH₃", "length_ang": 1.832, "bond_order": 0.56, "charge": -0.79, "hydrogen_bonds_accepted": 0, "angle_from_the_leaving_atom": 107}, {"atoms": "Si2–N3", "group": "NH₂", "length_ang": 1.702, "bond_order": 0.85, "charge": -1.06, "hydrogen_bonds_accepted": 0, "angle_from_the_leaving_atom": 100}, {"atoms": "Si2–N4", "group": "NH₂", "length_ang": 1.674, "bond_order": 0.94, "charge": -1.02, "hydrogen_bonds_accepted": 0, "angle_from_the_leaving_atom": 122}, {"atoms": "Si2–F6", "group": "F", "length_ang": 2.423, "bond_order": 0.14, "charge": -0.71, "hydrogen_bonds_accepted": 2, "angle_from_the_leaving_atom": 74}]}, "intermediate 2", "saddle 3", "the products' complex"], "barrier_at_25_C_kJ_per_mol": {"ωB97M-V": 40.4, "PBE0-D3(BJ)": 42.2, "r²SCAN-D4": 42.8, "LC-ωPBE-D3(BJ)": 46.6, "CCSD(T)": 44.1, "ωB97M-V in C-PCM": 32.2}}, "net_reaction": {"about": "That bond's reaction with the neutral reagent, between separate molecules in the continuum with no explicit water, each at 1 mol/L but for water, which is pure. Against eight measured equilibria, ωB97M-V's net reactions are 28 kJ/mol (109%) too favourable for the four in which HF replaces a borate's OH, and 6 (47%) off on average for the rest. Against the NBS tables (Wagman et al., J. Phys. Chem. Ref. Data 11, Suppl. 2, 1982), ωB97M-V in SMD hydrates a lone HF 14 kJ/mol (43%) too weakly, and a water 4 kJ/mol (16%) too strongly, which by itself makes the side with HF too high.", "smiles": "F + N[Si](N)(N)N >> N + N[Si](N)(N)F", "free_energy_at_25_C_kJ_per_mol": {"ωB97M-V": -97.4, "PBE0-D3(BJ)": -93.3, "r²SCAN-D4": -100.8, "LC-ωPBE-D3(BJ)": -94.6, "CCSD(T)": -95.3, "ωB97M-V in C-PCM": -98.0}, "energy_without_thermal_terms_by_ωB97M-V_kJ_per_mol": -91.0}, "other_saddles_or_held_points": {"about": "These are the structures' own B3LYP-D4 energies, with no thermal terms, above the reactants' complex. None is on the paths above.", "list": [{"between": ["an adduct", "an adduct"], "is_a_saddle": true, "energy_kJ_per_mol": -45.1, "changing_bonds_ang": ["N–H 1.29", "O–H 1.23"]}, {"between": ["the products' complex", "an adduct"], "is_a_saddle": true, "energy_kJ_per_mol": -23.7, "changing_bonds_ang": ["Si–N 2.65"]}, {"between": ["intermediate 2", "an adduct"], "is_a_saddle": true, "energy_kJ_per_mol": -2.0, "changing_bonds_ang": ["Si–F 2.69"]}, {"between": ["the reactants' complex", "an adduct"], "is_a_saddle": true, "energy_kJ_per_mol": 26.1, "changing_bonds_ang": ["Si–F 2.27"]}]}, "starts_in_the_search": 8240, "series": ["Si–NH₂, with NH₂ or OH on the centre, in which what changes is the number of OH groups on the centre", "Si–NH₂, with NH₂ or F on the centre, in which what changes is the number of F groups on the centre", "Si–NH₂, with NH₂ or NHSiH₃ on the centre, in which what changes is the number of NHSiH₃ groups on the centre", "Si(NH₂)₃ bound to N, in which what changes is the group that leaves", "Si(NH₂)₃–NH₂ with each etchant"], "structures_ang": {"the separate cluster": ["N -1.198 -1.166 0.421", "Si 0.000 -0.001 -0.001", "N 0.064 1.573 0.702", "N -0.334 0.322 -1.661", "N 1.466 -0.730 0.536", "H -1.166 -1.616 1.333", "H -2.162 -1.032 0.125", "H -0.646 2.262 0.464", "H 0.356 1.682 1.670", "H -0.529 -0.448 -2.296", "H 0.169 1.063 -2.143", "H 2.333 -0.197 0.517", "H 1.647 -1.711 0.332"], "the reactants' complex": ["N 2.266 1.074 -0.584", "Si 0.598 1.107 -0.200", "N 0.439 0.972 1.468", "N -0.498 2.305 -0.744", "N -0.006 -0.374 -1.105", "F -0.923 -2.788 1.441", "F 0.946 -2.668 0.110", "O 3.243 -1.362 0.759", "O -3.062 1.504 0.445", "O -2.552 -1.221 -0.044", "H 2.854 1.801 -0.175", "H 2.540 0.929 -1.557", "H 1.107 0.465 2.043", "H -0.435 1.160 1.952", "H -0.699 2.365 -1.743", "H -1.013 -0.562 -0.911", "H 0.103 -0.312 -2.126", "H 0.485 -1.241 -0.789", "H -3.169 -1.773 -0.547", "H -0.031 -2.746 0.833", "H 3.016 -0.513 0.319", "H 2.451 -1.916 0.589", "H -2.237 1.847 0.036", "H -2.976 0.533 0.342", "H -2.069 -1.837 0.555", "H -0.380 3.248 -0.370"], "saddle 1": ["N -1.660 1.317 0.825", "Si -0.416 1.241 -0.426", "N 0.961 1.163 0.564", "N -0.820 2.478 -1.525", "N -0.971 -0.392 -1.121", "F 1.102 0.868 -2.002", "F 2.746 -0.740 -1.813", "O -1.316 -0.807 2.589", "O -0.183 -2.449 0.668", "O 2.570 -2.069 0.562", "H -1.574 2.121 1.449", "H -2.625 1.307 0.489", "H 0.878 1.042 1.569", "H 1.914 1.101 0.227", "H -0.226 2.740 -2.304", "H -1.455 3.219 -1.240", "H -1.993 -0.452 -1.190", "H -0.592 -0.548 -2.060", "H 1.994 -0.006 -1.898", "H 2.682 -1.610 -0.300", "H -2.190 -1.114 2.873", "H -1.496 -0.040 1.966", "H -0.538 -1.945 1.439", "H -0.665 -1.195 -0.518", "H 0.796 -2.341 0.702", "H 3.077 -2.891 0.476"], "intermediate 1": ["N -0.207 -1.508 0.195", "Si 1.212 -0.518 0.248", "N 1.018 1.236 0.066", "N 2.786 -1.144 0.589", "N 0.905 -0.285 2.220", "F 1.452 -0.706 -1.471", "F -1.862 0.861 2.520", "O -0.597 -0.181 -3.180", "O -1.603 1.800 0.352", "O -2.786 0.321 -1.599", "H -0.622 -1.738 -0.703", "H -0.913 -1.496 0.925", "H 1.419 1.814 0.806", "H -0.611 1.617 0.178", "H 3.315 -1.605 -0.146", "H -0.700 -0.954 -3.756", "H 0.938 -1.182 2.715", "H 1.609 0.314 2.663", "H 3.063 -1.479 1.507", "H 1.361 1.599 -0.823", "H -0.015 0.130 2.427", "H 0.162 -0.398 -2.596", "H -1.792 1.276 1.546", "H -2.088 1.278 -0.340", "H -3.416 0.824 -2.136", "H -2.028 0.123 -2.206"], "saddle 2": ["N -0.222 -1.551 0.182", "Si 1.178 -0.548 0.257", "N 0.932 1.221 0.045", "N 2.773 -1.089 0.613", "N 0.837 -0.292 2.200", "F 1.443 -0.737 -1.458", "F -1.758 0.769 2.527", "O -0.607 -0.183 -3.163", "O -1.531 1.790 0.393", "O -2.750 0.400 -1.552", "H -0.602 -1.844 -0.713", "H -0.918 -1.603 0.918", "H 1.411 1.799 0.740", "H -0.460 1.567 0.193", "H 3.356 -1.496 -0.112", "H -0.741 -0.961 -3.726", "H 0.896 -1.180 2.708", "H 1.514 0.336 2.645", "H 3.087 -1.352 1.542", "H 1.239 1.555 -0.871", "H -0.110 0.098 2.391", "H 0.154 -0.415 -2.587", "H -1.703 1.321 1.376", "H -2.045 1.287 -0.301", "H -3.367 0.931 -2.078", "H -2.008 0.174 -2.169"], "intermediate 2": ["N -3.061 0.070 0.983", "Si -1.357 0.025 1.050", "N -0.494 1.258 -0.069", "N -0.275 -1.037 1.881", "N -1.339 -1.200 -0.500", "F 1.981 0.664 -0.987", "F -1.290 1.173 2.303", "O 1.319 -1.793 -1.530", "O 2.473 -0.115 1.521", "O 2.571 2.707 -2.511", "H -3.641 -0.510 0.386", "H -3.603 0.603 1.657", "H -0.376 2.157 0.409", "H -1.043 1.456 -0.915", "H -0.236 -0.949 2.895", "H -1.805 -2.084 -0.268", "H -1.842 -0.825 -1.311", "H -0.387 -1.453 -0.835", "H 2.351 1.914 -1.954", "H 0.464 0.975 -0.406", "H 1.816 -2.356 -0.919", "H 1.645 -0.870 -1.352", "H 2.412 0.214 0.594", "H 1.561 -0.449 1.685", "H 2.353 2.442 -3.417", "H -0.198 -2.016 1.612"], "saddle 3": ["N -2.314 -0.534 0.994", "Si -0.655 -0.615 0.737", "N 0.000 0.640 -0.380", "N 0.438 -0.770 2.028", "N -0.913 2.079 2.149", "F 2.381 0.094 -1.348", "F -0.471 -1.934 -0.183", "O 1.219 -0.865 -3.445", "O 3.111 -1.215 0.820", "O -1.200 0.324 -2.954", "H -2.971 -0.896 0.305", "H -2.737 0.155 1.608", "H 1.003 0.457 -0.700", "H -0.047 1.561 0.071", "H 0.600 0.056 2.603", "H -1.574 2.738 1.729", "H -1.354 1.752 3.013", "H -0.105 2.636 2.441", "H -1.904 -0.341 -2.925", "H -0.562 0.674 -1.261", "H 1.211 -1.830 -3.368", "H 1.716 -0.539 -2.638", "H 2.918 -0.743 -0.030", "H 2.267 -1.123 1.310", "H -0.381 -0.176 -3.207", "H 0.323 -1.586 2.631"], "the products' complex": ["N 2.622 -1.909 0.962", "Si 1.665 -0.763 0.108", "N 0.050 -1.471 1.012", "N 1.270 0.844 0.683", "N -1.517 0.077 -1.943", "F -2.455 -0.361 0.459", "F 3.036 -0.166 -0.746", "O 0.915 -1.241 -1.341", "O -0.440 2.525 -0.847", "O -2.608 2.171 0.910", "H 2.287 -2.512 1.706", "H -0.653 -0.502 -1.930", "H -0.087 -2.458 0.776", "H -0.849 -0.994 0.782", "H 2.063 1.480 0.750", "H 0.718 0.925 1.537", "H -2.074 -0.101 -2.782", "H -2.045 -0.144 -1.049", "H 0.202 1.924 -0.381", "H -1.207 2.544 -0.231", "H 0.139 -1.434 2.032", "H -2.370 2.342 1.833", "H -1.224 1.070 -1.884", "H 1.490 -1.112 -2.109", "H 3.635 -1.908 0.892", "H -2.566 1.175 0.804"], "saddle 4": ["N 0.714 -0.941 0.396", "Si 0.221 -0.163 -1.188", "N 1.664 0.061 -2.063", "N -0.767 -1.130 -2.133", "N -0.207 1.560 -0.811", "F -1.784 -0.238 0.171", "F 0.675 2.518 1.419", "O -2.762 -2.632 0.546", "O -1.394 1.121 2.456", "O 2.461 0.721 1.817", "H 1.394 -0.359 0.956", "H -0.105 -1.127 0.988", "H 2.335 0.780 -1.801", "H 2.134 -0.731 -2.497", "H -0.547 -1.303 -3.110", "H -1.695 -1.428 -1.854", "H 0.084 2.191 -1.567", "H 0.209 1.958 0.110", "H 2.502 0.495 2.758", "H 1.185 -1.838 0.219", "H -2.393 -1.721 0.397", "H -2.278 -3.196 -0.075", "H -0.633 1.678 2.171", "H -1.606 0.597 1.647", "H 1.817 1.487 1.752", "H -1.225 1.641 -0.702"]}, "run_times": ["search by a learned potential (OrbMol-v2) plus a model of solvation (26 atoms): 802 s on 32 vCPUs (AMD EPYC).", "convergence of saddles, with the descents to their ends, by B3LYP-D4 in C-PCM water, in PySCF, 9 runs (26 atoms): 257 to 532 s each on 8 vCPUs (AMD EPYC, Intel Xeon).", "relaxation of the lowest candidates by B3LYP-D4 in C-PCM water, in PySCF, 5 runs (26 atoms): 170 to 391 s each on 8 vCPUs (AMD EPYC, Intel Xeon).", "vibrations by B3LYP-D4 in C-PCM water, in PySCF, 8 runs (26 atoms): 599 to 1,206 s each on 16 vCPUs (AMD EPYC, Intel Xeon).", "def2-TZVPD single points in PySCF, in four functionals in SMD water, and in ωB97M-V also in C-PCM and a vacuum, 17 runs (2 to 26 atoms): 11 to 760 s each on 4 vCPUs (AMD EPYC, Intel Xeon).", "search by a learned potential (OrbMol-v2) plus a model of solvation, 4 runs (11 to 13 atoms): 122 to 174 s each on 16 vCPUs (AMD EPYC).", "relaxation of the lowest candidates by B3LYP-D4 in C-PCM water, in PySCF, 6 runs (2 to 13 atoms): 12 to 132 s each on 4 vCPUs (AMD EPYC, Intel Xeon).", "vibrations by B3LYP-D4 in C-PCM water, in PySCF, 6 runs (2 to 13 atoms): 7 to 189 s each on 4 vCPUs (AMD EPYC).", "search by a learned potential (OrbMol-v2) plus a model of solvation, 2 runs (2 to 4 atoms): 11 to 14 s each on 4 vCPUs (AMD EPYC)."]}